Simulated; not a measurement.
{"film": "amorphous La₂O₃", "guest": "Pd", "charge": "0", "method": "Plane-wave PAW DFT in our DFT code, at Γ, in fixed periodic cells with one added atom of the guest. Many starts were proposed by a learned potential, and r²SCAN found every structure here, with a cutoff of 330 eV, coarse grids and a held total spin. Energies are single points at those structures, with a free spin and the program's search for lower electronic states, in r²SCAN, r²SCAN+rVV10 and PBEsol at 570 eV, and in HSE06 and DD-PBE0 at 510 eV. (The cutoffs are smooth, and the program's warnings quote their upper ends, 10% higher.) Another method may prefer another site, spin or path than r²SCAN's. DD-PBE0 is PBE0 with 1/ε∞ of exact exchange, here 0.24. A full shell with a wide gap was tested for a magnetic state only in r²SCAN. There is no spin–orbit coupling, and no thermal or zero-point term. A cell's highest filled and lowest empty Kohn–Sham levels are given where they lie at the guest, shifted for its images, which can put them outside the gap.", "cells": "The film is modelled by 6 periodic cells, with no surface, which were chosen from 9 for a low energy and a wide gap. First the learned potential PET-MAD-S 1.6 quenched them from the melt at a median rate of about 400 K/ps, with springs to keep hot anions from pairing. r²SCAN, in an earlier build of our DFT code, then aged each by keeping whichever of over 100 local disturbances lowered it, and r²SCAN+rVV10 relaxed it to zero stress. This record uses 2 of them. Cell 2 is left out, as its film partly crystallised during the searches.", "check_against_measurements": "This film and charge haven't been checked. In the method's main check, which it missed, singly charged ions' barriers in SiO₂ and As₂Se₃ were about a quarter too low. Six looser comparisons were from 56% too low to 31% too high, and four disputed or doubtful measurements were missed by factors of 2 to 9.", "known_errors": "Cells' barriers scatter by a median 21% of their mean. A missed chain leaves a barrier too high, and a missed site too low. Searched twice as hard from another seed, 11 barriers under 2.8 eV moved by a mean of 7% (37% at worst). Higher ones are usually too high: 11 moved by a mean of 12% (39% at worst), mostly downwards. The RPA, at r²SCAN's structures, differed from 113 full shells' barriers by a mean of 4%, and VASP's r²SCAN from 14 barriers by 1%. In cells four times as large, 9 barriers at charge +1 moved by a mean of 1.4%, and 3 other saddles weren't found again. Real films have rarer and deeper traps, and other defects, than a few small cells do.", "film_alone": {"atoms_in_a_cell": {"La": 42, "O": 63}, "density_g_per_cm3": 6.2, "r²SCAN_permittivity_at_Γ_as_a_median_of_three_cells": {"static": 26.45, "optical": 4.24}, "gap_at_Γ_eV": {"r²SCAN": 3.77, "r²SCAN+rVV10": 3.68, "PBEsol": 3.3, "HSE06": 4.79, "DD-PBE0": 5.44}}, "definitions": "A cell's barrier is the highest top on the lowest chain of hops found that takes the guest from its lowest site to a site at least 10 Å away, and counts from the lowest site. The search, in r²SCAN, pulled the guest from the low sites in many directions, ran elastic bands between some of them, converged the saddles that mattered, and relaxed to both sides of each. The other methods were run only at the first site and r²SCAN's one or two highest tops, so they can miss their own highest. It's that atom's own barrier, with no field and no other defect. The charge is the whole cell's, and the barrier has no correction for its images. The film's strain energy is that of its atoms as they stand, with the guest taken away, over the untouched film. Its lasting change compares the last site with the first, each emptied and relaxed. Two of the film's atoms count as bonded up to 0.33 Å over their covalent radii's sum, unless both are Si, Ge, B or P and they share two or more N, O or C neighbours. A bond is listed as broken or made only if their distance also changes by over 0.5 Å, and a metal's contacts with metals, Si or Ge aren't listed.", "this_charge's_mean_energy_over_the_stablest_at_mid-gap_eV": {"r²SCAN": 0.0, "HSE06": 0.0}, "mean_barrier_eV": {"r²SCAN": 2.35, "r²SCAN+rVV10": 2.35, "PBEsol": 2.03, "HSE06": 2.34, "DD-PBE0": 2.36}, "methods_spread_percent_of_r²SCAN's": 14, "methods_agree_on_the_cells'_order": true, "rates": {"about": "log₁₀ of the rate a second of such a move, from each method's mean barrier, with an assumed prefactor of 10¹³ a second, no field, and the film and the charge unchanged. An error of 0.2 eV is 1.5 powers of ten at 400 °C.", "100 °C": {"r²SCAN": -18.7, "r²SCAN+rVV10": -18.7, "PBEsol": -14.4, "HSE06": -18.6, "DD-PBE0": -18.9, "r²SCAN's_slowest_and_fastest_cells": [-23.6, -13.8]}, "400 °C": {"r²SCAN": -4.6, "r²SCAN+rVV10": -4.6, "PBEsol": -2.2, "HSE06": -4.5, "DD-PBE0": -4.7, "r²SCAN's_slowest_and_fastest_cells": [-7.3, -1.8]}}, "by_cell": {"cell 1": {"search": "122 pulls and 8 bands met 78 sites and 12 converged saddles, in 6,568 force calls, of which the last 4,744 gained little or nothing.", "barrier_eV": {"r²SCAN": 2.71, "r²SCAN+rVV10": 2.71, "PBEsol": 2.56, "HSE06": 2.83, "DD-PBE0": 2.84}, "r²SCAN": {"lowest_site": {"film's_bonds_changed": "none", "neighbours_Å": "O 2.00, O 2.03, La 3.11, La 3.64", "guest's_Bader_charge_e": -0.15, "cell's_moment_μB": 0, "highest_filled_level": {"over_the_film's_valence_edge_eV": 0.84, "share_on_the_guest": 0.63}, "film's_strain_energy_eV": 0.34, "atoms_within_3.6_Å_of_the_guest_xyz": "O 1.80 -0.83 0.27; O -1.81 0.91 0.09; La -1.81 -2.41 0.77; La -1.94 1.17 2.36; La 2.40 0.70 2.11; La -1.15 3.11 -0.81; O 0.26 0.55 3.42; O -1.45 -1.18 -2.97; La -3.12 0.06 -1.68"}, "highest_top": {"distance_from_the_lowest_site_Å": 3.7, "film's_bonds_changed_since_then": {"broken": {"La–O": 1}}, "neighbours_Å": "O 2.04, O 2.09, La 2.61, La 2.75, La 3.65", "guest's_Bader_charge_e": -0.08, "cell's_moment_μB": 0, "highest_filled_level": {"over_the_film's_valence_edge_eV": 0.78, "share_on_the_guest": 0.59}, "film's_strain_energy_eV": 1.62, "atoms_within_3.6_Å_of_the_guest_xyz": "O 1.17 -1.40 -0.93; O -0.32 1.01 1.80; La 2.52 0.32 0.60; La -2.51 -0.01 1.13; La -0.83 -2.38 -1.78; O -2.78 -1.13 -0.95; O 1.87 2.63 0.22; La -0.37 3.41 1.00; O -2.85 2.15 0.33"}, "hops": [{"top_eV": 2.71, "neighbours_at_the_top_Å": "O 2.04, O 2.09, La 2.61, La 2.75, La 3.65", "next_site_eV": 0.75, "neighbours_there_Å": "O 2.12, O 2.13, La 2.84, La 3.21", "guest_moves_Å": 5.0, "film's_largest_move_Å": 0.4, "lesser_sites_passed": 1}, {"top_eV": 1.6, "neighbours_at_the_top_Å": "O 2.22, O 2.27, La 2.86, La 2.94, La 3.08", "next_site_eV": 0.79, "neighbours_there_Å": "O 2.02, O 2.10, La 2.77, La 3.36", "guest_moves_Å": 2.3, "film's_largest_move_Å": 1.2, "lesser_sites_passed": 1}, {"top_eV": 1.24, "neighbours_at_the_top_Å": "O 2.06, O 2.41, La 2.88, La 2.92, La 3.03, La 3.72", "next_site_eV": 0.79, "neighbours_there_Å": "O 2.08, O 2.19, La 2.81, La 3.08, La 3.38", "guest_moves_Å": 1.4, "film's_largest_move_Å": 1.5}, {"top_eV": 1.15, "neighbours_at_the_top_Å": "O 2.09, O 2.46, O 2.58, La 2.75, La 2.98, La 3.33", "next_site_eV": 0.57, "neighbours_there_Å": "O 2.05, O 2.09, La 2.84, La 3.01, La 3.11", "guest_moves_Å": 0.8, "film's_largest_move_Å": 1.6}, {"top_eV": 1.61, "neighbours_at_the_top_Å": "O 2.12, O 2.15, O 2.57, La 2.80, La 2.86, La 2.87, La 2.96", "next_site_eV": 1.05, "neighbours_there_Å": "O 2.01, O 2.05, La 2.96, La 3.01", "guest_moves_Å": 1.2, "film's_largest_move_Å": 1.6, "lesser_sites_passed": 2}, {"top_eV": 2.66, "top_is": "the highest point of a pull or a band, as no saddle converged", "neighbours_at_the_top_Å": "O 2.31, O 2.50, O 2.56, La 2.76, La 2.79, La 2.93, La 3.49", "next_site_eV": 2.32, "neighbours_there_Å": "O 2.12, O 2.13, La 2.77, La 2.86", "guest_moves_Å": 2.5, "film's_largest_move_Å": 0.4}], "film's_bonds_changed_at_the_end": {"broken": {"La–O": 19}, "made": {"La–O": 20}}, "lasting_change_in_the_film_eV": 0.58}}, "cell 3": {"search": "236 pulls and 16 bands met 114 sites and 20 converged saddles, in 12,412 force calls, of which the last 4,083 gained little or nothing.", "barrier_eV": {"r²SCAN": 1.98, "r²SCAN+rVV10": 1.99, "PBEsol": 1.51, "HSE06": 1.85, "DD-PBE0": 1.88}, "r²SCAN": {"lowest_site": {"film's_bonds_changed": {"made": {"La–O": 1}}, "neighbours_Å": "O 2.09, O 2.13, La 3.13, La 3.68", "guest's_Bader_charge_e": -0.11, "cell's_moment_μB": 0, "highest_filled_level": {"over_the_film's_valence_edge_eV": 0.9, "share_on_the_guest": 0.66}, "film's_strain_energy_eV": 0.46, "atoms_within_3.6_Å_of_the_guest_xyz": "O 0.83 -1.61 1.03; O -1.14 1.70 -0.57; O -0.68 1.66 2.56; La 2.64 0.59 -1.58; La -1.98 0.34 -2.45; La -0.40 -0.83 3.04; La 0.31 3.13 0.89; O -2.51 -0.94 1.92; O -1.67 -2.03 -2.01; La -2.86 1.25 1.12; O 2.33 2.36 -0.01"}, "highest_top": {"distance_from_the_lowest_site_Å": 9.1, "film's_bonds_changed_since_then": {"broken": {"La–O": 2}, "made": {"La–O": 2}}, "neighbours_Å": "O 2.10, O 2.20, La 2.69, La 2.73", "guest's_Bader_charge_e": -0.05, "cell's_moment_μB": 0, "highest_filled_level": {"over_the_film's_valence_edge_eV": 0.96, "share_on_the_guest": 0.5}, "film's_strain_energy_eV": 1.39, "atoms_within_3.6_Å_of_the_guest_xyz": "O 2.06 0.44 -0.09; O -0.93 1.99 -0.15; La -0.91 -0.32 2.50; La -0.78 -2.17 -1.47; O -1.04 -2.34 0.98; La 1.15 2.45 -1.29; La -2.80 0.68 -0.90; O -3.03 0.06 1.36; La 2.67 -1.18 -1.65; O 0.79 -1.17 -3.10; La 2.33 1.88 1.81"}, "hops": [{"top_eV": 1.1, "neighbours_at_the_top_Å": "O 2.06, O 2.10, La 2.71", "next_site_eV": 0.52, "neighbours_there_Å": "O 2.09, O 2.17, La 2.93, La 2.97", "guest_moves_Å": 2.9, "film's_largest_move_Å": 0.4, "lesser_sites_passed": 1}, {"top_eV": 1.75, "neighbours_at_the_top_Å": "O 2.16, O 2.29, La 2.71, La 2.92, La 3.03", "next_site_eV": 1.07, "neighbours_there_Å": "O 2.02, O 2.10, La 2.76, La 3.03", "guest_moves_Å": 2.8, "film's_largest_move_Å": 1.2, "lesser_sites_passed": 1}, {"top_eV": 1.28, "neighbours_at_the_top_Å": "O 2.09, O 2.15, La 2.72, La 3.04", "next_site_eV": 0.19, "neighbours_there_Å": "O 2.09, O 2.13, La 2.92, La 3.31", "guest_moves_Å": 2.3, "film's_largest_move_Å": 1.3, "lesser_sites_passed": 1}, {"top_eV": 1.98, "neighbours_at_the_top_Å": "O 2.10, O 2.20, La 2.69, La 2.73", "next_site_eV": 0.82, "neighbours_there_Å": "O 2.03, O 2.06, La 2.78, La 3.12, La 3.13", "guest_moves_Å": 2.7, "film's_largest_move_Å": 1.3, "lesser_sites_passed": 1}, {"top_eV": 1.67, "neighbours_at_the_top_Å": "O 2.19, O 2.21, O 2.52, La 2.73, La 2.78, La 2.86, La 2.96", "next_site_eV": 1.37, "neighbours_there_Å": "O 2.13, O 2.15, La 2.73, La 2.79, La 2.81", "guest_moves_Å": 1.7, "film's_largest_move_Å": 1.5}], "film's_bonds_changed_at_the_end": {"broken": {"La–O": 3}, "made": {"La–O": 1}}, "lasting_change_in_the_film_eV": 0.0}}}, "doubts": ["Some of these results are doubtful; see the notes after them."], "notes_on_the_results": {"doubts": ["In cell 1 the guest leaves the film damaged, so a lower way probably exists, which may be a collective one."]}, "run_times": ["further relaxations at one charge, in r²SCAN at the searches' cutoff, in our DFT code, 2 runs (106 atoms): 122 to 132 s each on one H100.", "a stretch of the search for hops, in r²SCAN at the searches' cutoff, in our DFT code, 2 runs (106 atoms): 868 to 1,710 s each on one H100.", "bands that could complete a lower chain, in r²SCAN at the searches' cutoff, in our DFT code, 2 runs (106 atoms): 63 to 71 s each on one H100.", "single points in r²SCAN, with the search for lower states, in our DFT code, 7 runs (105 to 106 atoms): 88 to 1,023 s each on 8 vCPUs (AMD EPYC 9755).", "single points in r²SCAN, then r²SCAN+rVV10, then PBEsol, with the search for lower states, in our DFT code, 5 runs (106 atoms): 356 to 515 s each on 8 vCPUs (AMD EPYC 9755).", "single points in HSE06, then DD-PBE0, with the search for lower states, in our DFT code, 5 runs (106 atoms): 36 to 53 s each on one H100.", "relaxations of the film with the guest taken out, in r²SCAN at the searches' cutoff, in our DFT code, 2 runs (105 atoms): 542 to 616 s each on 4 vCPUs (AMD EPYC 9755)."]}